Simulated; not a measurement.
{"formula": "Rb2BaMgCl6", "space_group": "P2_1/c", "property": "band gap", "method": {"name": "HSE06, without phonons or spin–orbit coupling, but for the values that name the coupling", "program": "dft"}, "notes": ["Coordinates of k are in the reciprocal axes of the conventional cell."], "values": {"band_gap_eV": 6.63, "gap_type": "indirect", "valence_top_at": "zone-boundary point k = (0, 0.5, 0.5)", "conduction_bottom_at": "Γ", "least_direct_gap_eV": 6.71, "least_direct_gap_at": "Γ", "band_gap_with_spin_orbit_eV": 6.62}, "structure": {"cell": {"a": 7.388, "b": 7.705, "c": 12.908, "beta": 124.26}, "sites": [["Rb", "4e", 0.2737, 0.0648, 0.7528], ["Ba", "2a", 0, 0, 0], ["Mg", "2d", 0.5, 0, 0.5], ["Cl", "4e", 0.187, 0.0214, 0.2748], ["Cl", "4e", 0.2663, 0.6787, 0.0441], ["Cl", "4e", 0.3739, 0.2245, 0.0475]], "relaxed_in": "r²SCAN+rVV10", "starting_structure": "a calculated one from the Alexandria database"}, "ground_state": {"method": "r²SCAN+rVV10", "program": "dft", "energy_above_hull_meV_per_atom": 60, "band_gap_eV": 5.89, "magnetic_order": "none"}, "notes_on_the_results": {"notes": ["The gap with spin–orbit coupling is HSE06's, less the 0.01 eV that the coupling takes from the gap in r²SCAN on this structure."], "on_the_method": {"known_error": "In our tests on 19 halides to which it gave over 6 eV, HSE06 was 2 eV narrower than the measured gap on average."}}, "run_times": {"this_property": ["HSE06 single point with band energies (20 atoms, 8 k-points, bands at 4 k-points): 29 s on 16 vCPUs (Intel Xeon).", "r²SCAN single point (20 atoms, 18 k-points): 19 s on 4 vCPUs (Intel Xeon).", "r²SCAN single point (20 atoms, 72 k-points): 17 s on 16 vCPUs (Intel Xeon).", "r²SCAN single point with band energies, 2 runs (20 atoms, 18 k-points): 10 s (bands at 20 k-points) and 16 s (bands at 54 k-points) on 16 vCPUs.", "r²SCAN+SOC single point with band energies (20 atoms, 18 k-points, with a search for the band edges over many further k-points): 50 s on 16 vCPUs (Intel Xeon).", "Together these used 34 vCPU-minutes.", "Of these, the runs added for a study of the band edges with spin–orbit coupling (methods run: r²SCAN, r²SCAN+SOC) used 26 vCPU-minutes.", "A calculation may also rest on runs that weren't added for it."]}}